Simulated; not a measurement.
{"formula": "KMnO4", "space_group": "Pnma", "property": "spin–orbit splittings at the band edges", "method": {"name": "r²SCAN with spin–orbit coupling", "program": "dft", "known_error": "In our tests on 11 semiconductors with no atom heavier than tellurium, r²SCAN's split-off energies were typically 5% under the measured ones (in Carrier and Wei, arXiv:cond-mat/0403409), while its gaps are usually too narrow, and its spin splittings have had only one test against measurement (Sakano et al., arXiv:1205.3005)."}, "notes": ["The bands, and so the gap, were made self-consistent with spin–orbit coupling, with no atom moved.", "The crystal has an inversion, which with time reversal keeps every level twofold, so no band's spins are split.", "Coordinates of k are in the reciprocal axes of the conventional cell.", "The remaining notes are on the crystal's structure and ground state.", "The gap in r²SCAN is typically 20 to 30% too narrow, by our tests."], "structure": {"cell": {"a": 9.041, "b": 5.645, "c": 7.362}, "sites": [["K", "4c", 0.1817, 0.25, 0.1571], ["Mn", "4c", 0.0625, 0.25, 0.6925], ["O", "4c", 0.1869, 0.25, 0.5394], ["O", "4c", 0.4025, 0.25, 0.8973], ["O", "8d", 0.081, 0.0192, 0.8164]], "relaxed_in": "r²SCAN", "starting_structure": "a measured one from the Crystallography Open Database"}, "values": {"r²SCAN_gap_without_the_coupling_eV": 2.26, "r²SCAN_gap_with_the_coupling_eV": 2.26, "valence_top_at": "near k = (0, 0, 0.33)", "conduction_bottom_at": "Γ", "valence_spin_splitting_meV": 0, "valence_spin_splitting_coefficient_α_eV_Å": 0, "conduction_spin_splitting_meV": 0, "conduction_spin_splitting_coefficient_α_eV_Å": 0}, "ground_state": {"method": "r²SCAN", "program": "dft", "energy_above_hull_meV_per_atom": 25, "magnetic_order": "none"}, "notes_on_the_results": {"notes": ["Without the coupling, neither edge is a threefold level that lies clear of the other bands, so no split-off energy is given."]}, "run_times": {"this_property": ["r²SCAN+SOC single point with band energies (24 atoms, 24 k-points, with a search for the band edges over many further k-points): 27 s on 16 vCPUs (AMD EPYC)."]}}